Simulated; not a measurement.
{"formula": "MoP2", "space_group": "C2/m", "property": "Bader charges", "method": {"name": "r²SCAN, with Bader's analysis of the density", "program": "our DFT code", "known_error": "In our tests on over 100 crystals, our DFT code's and VASP's mean charges of an element differed by 0.01 e in the median, and by about 0.3 e at most, in perchlorates, where our DFT code's match a calculation with all the electrons."}, "notes": ["Sites are numbered by element in the order of the structure's list, and are given only where an element's atoms differ by 0.05 e or more.", "A Bader charge is not an oxidation state: in a salt it's usually smaller, and in an alloy it also counts how the atoms share the space.", "Our own script averages the atoms' charges, and gives any maximum of the density on a bond between two like atoms of a non-metal or metalloid to those atoms.", "Electrons between the atoms, as in an electride, count as an atom's unless the density has a maximum there."], "caution": "The crystal's structure or ground state is in some doubt; see the notes after the results.", "structure": {"cell": {"a": 8.479, "b": 3.17, "c": 7.489, "beta": 119.23}, "sites": [["Mo", "4i", 0.1582, 0, 0.2065], ["P", "4i", 0.1391, 0, 0.5254], ["P", "4i", 0.3982, 0, 0.096]], "relaxed_in": "r²SCAN", "starting_structure": "a calculated one from the Alexandria database"}, "values": {"mean_charges_e": {"Mo": 0.92, "P": -0.46}, "charges_of_unlike_sites_e": {"P1": -0.35, "P2": -0.56}, "mean_basin_volumes_Å3": {"Mo": 12.7, "P": 15.6}}, "ground_state": {"method": "r²SCAN", "program": "our DFT code", "energy_above_hull_meV_per_atom": 35, "magnetic_order": "none"}, "notes_on_the_results": {"notes": ["The remaining notes are on the crystal's structure and ground state.", "The crystal lies 35 meV per atom above another structure of this formula, one from the Materials Project in space group Cmc2_1."]}, "run_times": {"this_property": ["Our DFT code, r²SCAN single point with Bader charges (6 atoms, 1,080 k-points): 21 s on 4 vCPUs (AMD EPYC)."]}}